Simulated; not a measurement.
{"formula": "Ca2Pt7CuP3", "space_group": "I-4m2", "property": "Bader charges", "method": {"name": "r²SCAN, with Bader's analysis of the density", "program": "our DFT code", "known_error": "In our tests on over 100 crystals, our DFT code's and VASP's mean charges of an element differed by 0.01 e in the median, and by about 0.3 e at most, in perchlorates, where our DFT code's match a calculation with all the electrons."}, "notes": ["Sites are numbered by element in the order of the structure's list, and are given only where an element's atoms differ by 0.05 e or more.", "A Bader charge is not an oxidation state: in a salt it's usually smaller, and in an alloy it also counts how the atoms share the space.", "Our own script averages the atoms' charges, and gives any maximum of the density on a bond between two like atoms of a non-metal or metalloid to those atoms.", "Electrons between the atoms, as in an electride, count as an atom's unless the density has a maximum there.", "The values leave out spin–orbit coupling."], "structure": {"cell": {"a": 4.034, "c": 26.475}, "sites": [["Ca", "4e", 0, 0, 0.3359], ["Pt", "2a", 0, 0, 0], ["Pt", "4e", 0, 0, 0.2069], ["Pt", "4f", 0, 0.5, 0.0719], ["Pt", "4f", 0, 0.5, 0.5729], ["Cu", "2b", 0, 0, 0.5], ["P", "2c", 0, 0.5, 0.25], ["P", "4e", 0, 0, 0.1209]], "relaxed_in": "r²SCAN", "starting_structure": "a calculated one, made by putting other elements into a structure from the Materials Project or the Crystallography Open Database and relaxing it with the learned potential PET-OMat"}, "values": {"mean_charges_e": {"Ca": 1.44, "Pt": -0.45, "Cu": 0.47, "P": -0.06}, "charges_of_unlike_sites_e": {"Pt1": -0.31, "Pt2": -0.76, "Pt3": -0.33, "Pt4": -0.34, "P1": -0.24, "P2": 0.02}, "mean_basin_volumes_Å3": {"Ca": 12.1, "Pt": 19.6, "Cu": 10.7, "P": 14.5}}, "ground_state": {"method": "r²SCAN", "program": "our DFT code", "energy_above_hull_meV_per_atom": 7, "magnetic_order": "none"}, "run_times": {"this_property": ["Our DFT code, r²SCAN single point with Bader charges (13 atoms, 400 k-points): 57 s on 4 vCPUs (AMD EPYC)."]}}